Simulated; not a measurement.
{"material": "amorphous Sb₃₀Te₃₈Se₃₂", "nominal_atomic_percent": {"Sb": 30.0, "Se": 32.0, "Te": 38.0}, "how_its_cells_were_made": "A learned potential (a NEP) cooled 6 melts of about 100 atoms (starting temperature 1200 K) at 0.7 K/ps, under 0.3 GPa, and another, PET-MAD, annealed them. VASP, in r²SCAN+rVV10 without spin, then relaxed each glass's atoms and volume at 0 K. The melts were cooled under a load, which was chosen to bring six trial glasses near their measured densities. So fast a quench leaves more disorder than a real glass has, and the composition may really crystallise or unmix.", "remarks": ["Some of these results are doubtful; see the notes after them."], "cells": 5, "density": {"method": "The volume that VASP's r²SCAN+rVV10 gave after the learned potential's quench.", "known_error": "It was about 4% under the measured density in 32 chalcogenide glasses and films.", "g_per_cm3": 5.53}, "thermal_conductivity": {"method": "Calculated by the harmonic theory of Allen and Feldman, in r²SCAN+rVV10 without spin, by our plane-wave PAW DFT code. That relaxed each cell's atoms again at its volume, to 0.003 eV/Å, and found its force constants by perturbation theory, at 300 eV and Γ. They were interpolated to 4×4×4 wavevectors, with the long-ranged forces of the Born charges. Those forces are left out in cells 1 and 3, and the levels there are smeared by 0.05 eV. A mode's diffusivity sums its couplings to the others by the heat flux, and we gave that sum's delta function a Gaussian's standard deviation of 0.28 to 0.29 meV, which is four spacings of the lower half of the modes. The modes have Bose–Einstein statistics, and the structure is frozen at every temperature. Anharmonicity, the long free paths of sound waves, any electrons' heat and a film's interfaces are left out.", "known_error": "It usually reads low, and it failed its check on changes. For about 35 chalcogenide glasses and films at room temperature, it gave a median of about 0.75 of the measured value, and 0.6 to 1.15 for eight in ten. Most bulk selenides read about 0.7, as did Ge₂Sb₂Te₅, the best-measured film, while one laboratory's films and two Te-rich glasses mostly read high. It followed the changes among bulk Ge–Ga–Se glasses, but among like tellurides it did worse than assuming none. Other temperatures are unchecked, and many such glasses soften or crystallise below 600 K.", "numerical_tests": "In tests on about ten chalcogenide cells, another k-point moved the value at 300 K by up to 4%, and the recommended 500 eV by about 1% at most. Leaving out the Born charges' forces lowered it by 2 to 6%. VASP's force constants, with our own sum, gave 7% more in one cell. Twice the atoms moved GeSe₂'s by −1 ± 3%.", "cautions": ["Some of these results are doubtful; see the notes after them."], "at_300_k_w_per_m_k": 0.157, "its_standard_error_over_the_cells": 0.005, "by_cell_at_300_k_w_per_m_k": {"1": 0.165, "2": 0.155, "3": 0.138, "4": 0.163, "5": 0.165}, "thermal_diffusivity_at_300_k_mm2_per_s": 0.129, "by_temperature_w_per_m_k": {"100 K": 0.146, "150 K": 0.153, "200 K": 0.155, "250 K": 0.156, "300 K": 0.157, "400 K": 0.158, "500 K": 0.158, "600 K": 0.158}, "notes_on_the_results": {"cautions": ["In cells 1, 4 and 5, some interpolated modes away from Γ are imaginary, and are left out.", "Cell 1: Its response to a field was very uneven, or off by over 10% by the program's estimate, so it was run again without the field.", "Cell 3: Its response to a field was very uneven, or off by over 10% by the program's estimate, so it was run again without the field."]}}, "minimum_thermal_conductivity": {"method": "Cahill and Pohl's formula, for comparison, with the speeds of sound from Voigt's averages of VASP's r²SCAN+rVV10 elastic constants. For those a learned potential proposed how the ions follow a strain.", "known_error": "It reads high. For about 35 chalcogenides, the value at 300 K was a median 1.3 times the measured one, and 1.1 to 2.1 for eight in ten. Such cells' Young's moduli average about 14% under the measured ones, so the speeds are probably a little low.", "longitudinal_and_transverse_speeds_km_per_s": [2.2, 1.17], "at_300_k_w_per_m_k": 0.24, "at_high_temperature_w_per_m_k": 0.24}, "thermodynamics": {"method": "Our harmonic sums over the same r²SCAN+rVV10 modes of our DFT code, at constant volume.", "known_error": "They weren't checked against measurements. They leave out anharmonicity, expansion, the glass transition and the configurational entropy.", "heat_capacity_j_per_g_k": {"100 K": 0.184, "150 K": 0.204, "200 K": 0.213, "250 K": 0.218, "300 K": 0.22, "400 K": 0.223, "500 K": 0.224, "600 K": 0.224}, "vibrational_entropy_at_300_k_j_per_k_and_mole_of_atoms": 48.4, "zero_point_energy_mev_per_atom": 19.0}, "vibrations": {"method": "Our sums over the same harmonic r²SCAN+rVV10 modes and Allen–Feldman diffusivities of our DFT code, with the cells pooled. A participation ratio is 1 where all atoms share a mode's energy equally.", "known_error": "They weren't checked against measurements. In four cells of various glasses, VASP's wavenumbers agreed within about 5 cm⁻¹ (root mean square). So small a cell describes the lowest band poorly, and overstates a localised mode's participation ratio.", "columns": ["per cent of the modes", "their mean diffusivity in mm²/s", "per cent of the conductivity at 300 K", "their mean participation ratio at Γ", "per cent of the infrared intensity at Γ, by the Born charges of cells 2, 4 and 5"], "by_wavenumber_per_cm": {"0 to 20": [3.7, 0.504, 15.0, 0.41, 1.3], "20 to 40": [12.2, 0.27, 26.2, 0.49, 5.0], "40 to 60": [15.1, 0.183, 21.9, 0.48, 7.2], "60 to 80": [14.3, 0.134, 15.1, 0.43, 10.5], "80 to 100": [11.0, 0.091, 7.8, 0.34, 9.5], "100 to 120": [6.8, 0.061, 3.2, 0.2, 11.9], "120 to 140": [6.7, 0.058, 3.0, 0.18, 13.0], "140 to 160": [7.4, 0.042, 2.4, 0.16, 12.2], "160 to 180": [8.8, 0.042, 2.8, 0.17, 13.4], "180 to 200": [6.5, 0.036, 1.7, 0.15, 9.8], "200 to 220": [6.2, 0.02, 0.9, 0.11, 5.3], "220 to 240": [1.3, 0.004, 0.0, 0.05, 0.9]}}, "dielectric_response": {"method": "Perturbation theory in r²SCAN+rVV10 by our DFT code, on one shifted k-point, with the ions' part from the harmonic modes at Γ. One soft mode can dominate that part in a cell, so these are medians over cells 2, 4 and 5.", "known_error": "These weren't checked against measurements, and defect levels in a quenched cell's gap can inflate them. In 99 chalcogenide cells the electronic constant was a median 6% above that of a method in VASP, and the static one 9%. In cells 2, 4 and 5, the program warned that the k-points may be too few for this response.", "electronic_dielectric_constant": 15.3, "static_dielectric_constant": 44.9, "mean_born_charges_e": {"Sb": 3.61, "Se": -2.43, "Te": -0.77}}, "notes_on_the_results": {"remarks": ["1 of the 6 melts ended with crystallites or stacked layers, and is left out."]}, "run_times": ["r²SCAN+rVV10 relaxation, perturbation theory with a field and Allen–Feldman sums in our DFT code, 5 runs (100 atoms): 2,875 to 3,364 s each on 16 vCPUs (AMD EPYC).", "r²SCAN+rVV10 relaxation, perturbation theory and Allen–Feldman sums in our DFT code, 2 runs (100 atoms): 2,719 to 3,406 s each on 16 vCPUs (AMD EPYC)."]}